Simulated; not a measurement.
{"formula": "Ag4GeTe4", "space_group": "Cmcm", "property": "plasma frequency and Fermi velocity", "method": {"name": "r²SCAN+rVV10", "program": "The DFT code and BoltzTraP2 26.3.1", "known_error": "In our tests on 28 metals, its plasma frequencies missed the measured ones by 13% in the median and were mostly too high, most of all in the magnets Fe and FeSn, at 1.7 and 2.6 times the measured."}, "notes": ["BoltzTraP2 interpolated the bands from 3528 irreducible k-points. The sums over the Fermi surface are at 300 K, without spin–orbit coupling. The plasma frequency is Drude's, unscreened. All electrons are taken to have one mean free path λ, which isn't calculated. Correlations that make electrons heavier are left out.", "The remaining notes are on the crystal's structure and ground state.", "r²SCAN+rVV10 puts Cu's and Ag's filled d levels too high, so such a compound's gap is typically 0.6 to 1.1 eV too narrow, and can close."], "caution": "Some of these results are doubtful; see the notes after them.", "values": {"plasma_frequency_eV": 0.44, "rms_fermi_velocity_1e5_m_per_s": 2.38, "resistivity_times_mean_free_path_1e-16_ohm_m2": 686, "lowest_plasma_frequency_eV": 0.29, "highest_plasma_frequency_eV": 0.64, "resistivity_times_mean_free_path_along_best_axis_1e-16_ohm_m2": 330, "resistivity_times_mean_free_path_along_worst_axis_1e-16_ohm_m2": null}, "structure": {"cell": {"a": 11.576, "b": 9.596, "c": 9.161}, "sites": [["Ag", "8e", 0.1814, 0, 0], ["Ag", "8g", 0.1345, 0.199, 0.25], ["Ge", "4c", 0, 0.6367, 0.25], ["Te", "8f", 0, 0.1949, 0.5244], ["Te", "8g", 0.1888, 0.4859, 0.25]], "relaxed_in": "r²SCAN+rVV10", "starting_structure": "a calculated one from the Alexandria database"}, "ground_state": {"method": "r²SCAN+rVV10", "program": "dft", "energy_above_hull_meV_per_atom": 57, "magnetic_order": "none"}, "notes_on_the_results": {"notes": ["The plasma frequency is 0.64 eV along c, 0.29 along b and 0.29 along a, with a root mean square of 0.44. On their own k-mesh, these sums have 0.036 states per eV and atom at the Fermi level.", "The resistivity times λ is 330 × 10⁻¹⁶ Ω m² along c, 1500 along b and 1500 along a, with a harmonic mean of 686. A product of over 999 isn't given as a value, since it is only rough, and the k-mesh's noise can make it far too low.", "In this method it has few carriers, whose number rests on a slight overlap of the bands, so these figures are only rough."]}, "run_times": {"this_property": ["r²SCAN+rVV10 single point with band energies, 16 runs (18 atoms, 96 k-points): from 18 s (bands at 34 k-points) to 1.9 min (bands at 705 k-points) on 16 vCPUs (AMD EPYC), summing to 22 min.", "BoltzTraP2, band interpolation and Boltzmann transport, 5 runs (18 atoms): from 2 s (5 bands, 80 irreducible k-points) to 12 s (5 bands, 1,300 irreducible k-points) on 4 vCPUs (AMD EPYC), summing to 25 s.", "BoltzTraP2, band interpolation and Boltzmann transport (18 atoms, 5 bands, 3,528 irreducible k-points): 52 s on 32 vCPUs (AMD EPYC).", "Together these used 6.4 vCPU-hours."]}}